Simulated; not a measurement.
{"formula": "Sc2Cu3Au", "space_group": "P4mm", "property": "relaxed structure and formation energy", "method": {"name": "r²SCAN", "program": "our DFT code", "known_error": "On alloys and other crystals with few anions or none in our tests, it missed measured formation enthalpies by 0.05 eV per atom and volumes by 1.5% on average. Its competing phases and elements may have used any of our builds. Put on one zero, their energies agreed within 0.13 meV per atom in nine of ten, but about one magnetic run in fifty ended in another state."}, "notes": ["A learned potential took the relaxation's first steps, and DFT finished it. No distortion of lower symmetry was looked for, except any that an order of spins or orbitals brings, so the crystal may be unstable against one.", "The values with spin–orbit coupling rest on a further run, with no atom moved. All the others leave it out. In our tests on six compounds, our DFT code and VASP differed by 0.01 eV per atom on average in the coupling's effect on the formation energy.", "The hull is built from a list of measured and predicted phases of these elements, in the same method. Most of those were relaxed by a learned potential and then loosely by DFT, which in a few left the potential's cell as it was.", "In our tests the cohesive energies of 22 transition metals missed by 0.4 eV per atom on average, and a compound carries its elements' errors in proportion.", "The states at the Fermi level are averaged over about 0.1 eV.", "A label such as Sc1 counts that element's sites, in the structure's order.", "The formation energy is relative to hcp Sc (ferromagnetic in r²SCAN, unlike the real metal; the moments lower that metal by about 40 meV per Sc atom), fcc Cu and fcc Au.", "Our list of phases has no other structure of this formula, so none was compared."], "structure": {"cell": {"a": 3.356, "c": 8.397}, "sites": [["Sc", "1a", 0, 0, 0], ["Sc", "1b", 0.5, 0.5, 0.4864], ["Cu", "1a", 0, 0, 0.3206], ["Cu", "1a", 0, 0, 0.6504], ["Cu", "1b", 0.5, 0.5, 0.1709], ["Au", "1b", 0.5, 0.5, 0.8236]], "relaxed_in": "r²SCAN", "before_relaxation": {"source": "a calculated one from the Open Quantum Materials Database", "space_group": "P4mm", "cell": {"a": 3.363, "c": 8.448}, "sites": [["Sc", "1a", 0, 0, 0], ["Sc", "1b", 0.5, 0.5, 0.4862], ["Cu", "1a", 0, 0, 0.3201], ["Cu", "1a", 0, 0, 0.6503], ["Cu", "1b", 0.5, 0.5, 0.1702], ["Au", "1b", 0.5, 0.5, 0.823]]}}, "values": {"formation_energy_eV_per_atom": -0.408, "energy_above_hull_meV_per_atom": 30, "cohesive_energy_eV_per_atom": 4.27, "band_gap_eV": 0.0, "states_at_fermi_level_per_eV_per_atom": 0.34, "unenhanced_sommerfeld_coefficient_mJ_per_K2_per_mol_of_atoms": 0.8, "density_g_per_cm3": 8.38, "volume_Å3_per_atom": 15.77, "magnetic_order": "none", "formation_energy_with_spin_orbit_eV_per_atom": -0.418, "band_gap_with_spin_orbit_eV": 0.0, "states_at_fermi_level_with_spin_orbit_per_eV_per_atom": 0.33, "dimensions_of_bonding": 3, "is_polar": true, "nearest_neighbours_Å": {"Sc–Cu": 2.65, "Cu–Cu": 2.69, "Cu–Au": 2.78}, "neighbours": {"Sc1": "6 Cu (1 at 2.69, 4 at 2.77 and 1 at 2.94 Å), 4 Au at 2.80 Å and 4 Sc at 3.36 Å", "Sc2": "9 Cu (1 at 2.65, 4 at 2.74 and 4 at 2.75 Å), 1 Au at 2.83 Å and 4 Sc at 3.36 Å", "Cu1": "5 Cu (4 at 2.69 and 1 at 2.77 Å) and 5 Sc (1 at 2.69 and 4 at 2.75 Å)", "Cu2": "5 Sc (4 at 2.74 and 1 at 2.94 Å), 1 Cu at 2.77 Å and 4 Au at 2.78 Å", "Cu3": "5 Sc (1 at 2.65 and 4 at 2.77 Å), 4 Cu at 2.69 Å and 1 Au at 2.92 Å", "Au": "5 Cu (4 at 2.78 and 1 at 2.92 Å) and 5 Sc (4 at 2.80 and 1 at 2.83 Å)"}, "shortest_distances_of_other_pairs_Å": {"Au–Au": 3.36}, "lowest_mixture_of_other_formulas": [{"formula": "Sc2Cu7", "space_group": "C2/m", "share_of_atoms": 0.643, "formation_energy_eV_per_atom": -0.219, "structure_is_from": "our own calculations"}, {"formula": "ScAu", "space_group": "Cmcm", "share_of_atoms": 0.286, "formation_energy_eV_per_atom": -0.86, "structure_is_by_analogy": true}, {"formula": "Sc2Au", "space_group": "Pnma", "share_of_atoms": 0.071, "formation_energy_eV_per_atom": -0.715, "structure_is_from": "the Materials Project"}], "energy_above_that_mixture_meV_per_atom": 30}, "notes_on_the_results": {"notes": ["The ScAu in the mixture lies 5 meV per atom below a measured form, which is in space group Pm-3m (COD 1510291).", "The relaxed crystal is itself among the listed phases, one from OQMD.", "No lower state came from starting with parallel spins."]}, "run_times": {"relaxation_and_ground_state": ["The learned potential PET-MAD, first guess at the structure, which DFT may not use (6 atoms): 11 s on 4 vCPUs (AMD EPYC).", "Our DFT code, r²SCAN single point, 5 runs (6 atoms): from 9 s (100 k-points, spin-polarised) to 15 s (384 k-points, spin-polarised, light settings) on 4 vCPUs (AMD EPYC), summing to 56 s.", "Our DFT code, r²SCAN relaxation (6 atoms, 384 k-points, 5 steps): 16 s on 4 vCPUs (AMD EPYC).", "Our DFT code, r²SCAN single point with band energies (6 atoms, 432 k-points, bands at 234 k-points): 25 s on 4 vCPUs (AMD EPYC).", "Our DFT code, r²SCAN single point with density of states (6 atoms, 216 k-points, 1,728-point k-mesh for the density of states): 16 s on 4 vCPUs (AMD EPYC).", "Our DFT code, r²SCAN+SOC single point with density of states (6 atoms, 216 k-points, 1,728-point k-mesh for the density of states): 19 s on 16 vCPUs (AMD EPYC).", "Together these used 13 vCPU-minutes."]}}